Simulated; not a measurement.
{"formula": "Hf0.95Ti0.05O2", "space_group": "P2_1/c", "property": "random alloy", "of": {"alloy": "Hf1-xTixO2", "x": 0.05}, "method": {"name": "r²SCAN on a special quasirandom cell of 120 atoms, at 0 K and without the entropy of mixing; the gap is HSE06's without spin–orbit coupling, self-consistent on one k-point, plus what a dense mesh adds in the end members, and with degenerate band edges averaged", "program": "The DFT code, and icet 4.0 for the arrangement"}, "notes": ["In our tests two codes' mixing energies differed by up to 1.3 meV per atom, which here would be 0.08 eV in the interaction parameter.", "The cell holds only 2 Ti atoms, so it is a rough stand-in for a random alloy.", "The distances are means over each shared site's 7 nearest atoms.", "The formation energy is relative to hcp Hf, ω-Ti (lower in r²SCAN than its usual form) and O₂ molecules.", "The TiO₂ on the hull lies 14 meV per atom below its usual form, which is in space group P4_2/mnm (COD 9001681)."], "structure": {"cell": {"a": 5.099, "b": 5.168, "c": 5.286, "beta": 99.46}, "sites": [[{"Hf": 0.95, "Ti": 0.05}, "4e", 0.2239, 0.0423, 0.2915], ["O", "4e", 0.0521, 0.7424, 0.5227], ["O", "4e", 0.4304, 0.167, 0.6555]], "relaxed_in": "r²SCAN", "starting_structure": "one between the relaxed HfO2 and TiO2, both begun in the structure of HfO2, which is a measured one from the Crystallography Open Database"}, "values": {"band_gap_eV": 4.59, "band_gap_with_spin_orbit_eV": 4.59, "gap_type": null, "bowing_at_this_x_eV": null, "end_members_gaps_in_this_structure_eV": {"HfO2": 5.69, "TiO2": 3.84}, "mixing_energy_meV_per_atom": 4.8, "interaction_parameter_eV_per_shared_site": 0.303, "formation_energy_eV_per_atom": -3.771, "density_g_per_cm3": 9.86, "volume_Å3_per_atom": 11.45, "volume_above_vegards_law_percent": 0.1, "mean_nearest_neighbour_distances_Å": {"Hf–O": 2.14, "Ti–O": 2.09}}, "ground_state": {"method": "r²SCAN", "program": "dft", "energy_above_hull_meV_per_atom": 7}, "notes_on_the_results": {"notes": ["The conduction bottom has only 10% of its weight at Γ. So the gap is neither direct nor indirect, and may be that of an impurity level within HfO2's gap.", "The bowing has no value, since a band edge is unlike the end members'. Taken as they stand, the gaps would give 31.07 eV.", "That figure is of the gap at Γ, which is 6.18 eV in HfO2 and 4.02 in TiO2.", "The structure is the supercell's average, in HfO2's symmetry, and the atoms lie up to 0.09 Å from its sites. A learned potential took the relaxation's first steps, and DFT finished it."], "on_the_method": {"known_error": "In our tests on 35 oxides of early transition metals to which it gave over 4 eV, HSE06's gap was always wider than the measured one, mostly an edge of absorption, by 1.0 eV on average."}}, "run_times": {"this_property": ["r²SCAN single point, 4 runs (12 atoms): from 9 s (48 k-points) to 20 s (280 k-points) on 4 vCPUs, summing to 54 s.", "r²SCAN relaxation (12 atoms, 72 k-points, 6 steps): 15 s on 4 vCPUs (Intel Xeon).", "r²SCAN single point with band energies (12 atoms, 72 k-points, bands at 147 k-points): 8 s on 16 vCPUs (Intel Xeon).", "r²SCAN single point with band energies, 3 runs (12 atoms, 72 k-points): from 9 s (bands at 10 k-points) to 12 s (bands at 11 k-points) on 4 vCPUs (Intel Xeon), summing to 32 s.", "r²SCAN+SOC single point with band energies (12 atoms, 48 k-points, bands at 15 k-points): 9 s on 16 vCPUs (Intel Xeon).", "The learned potential PET-MAD, first guess at the structure, which DFT may not use (12 atoms): 11 s on 4 vCPUs (AMD EPYC).", "r²SCAN single point, 4 runs (12 atoms): from 8 s (80 k-points) to 15 s (320 k-points) on 4 vCPUs (AMD EPYC), summing to 48 s.", "r²SCAN relaxation, 2 runs (12 atoms): 11 s (48 k-points, 5 steps) and 16 s (90 k-points, 7 steps) on 4 vCPUs (AMD EPYC).", "r²SCAN relaxation (120 atoms, 2×2×2 k-mesh, 6 steps): 2.0 min on 16 vCPUs (AMD EPYC).", "r²SCAN single point with band energies, 2 runs: 8 s (12 atoms, 90 k-points, bands at 181 k-points) and 46 s (120 atoms, 1 k-point, bands at 5 k-points) on 16 vCPUs (AMD EPYC).", "r²SCAN single point with band energies, 3 runs (12 atoms): from 5 s (10 k-points, bands at 5 k-points) to 10 s (90 k-points, bands at 48 k-points) on 4 vCPUs (AMD EPYC), summing to 21 s.", "The learned potential PET-MAD, relaxations of the shaken end members, with the choice of their supercell (120 atoms): 66 s on 4 vCPUs (AMD EPYC).", "HSE06 single point with band energies, 4 runs (12 atoms, bands at 5 k-points): from 11 s (40 k-points) to 16 s (10 k-points) on 16 vCPUs (AMD EPYC), summing to 54 s.", "icet and the learned potential PET-MAD, search for a special quasirandom structure, and its relaxation to start DFT from (120 atoms): 74 s on 4 vCPUs (AMD EPYC).", "r²SCAN+SOC single point with band energies, 2 runs (12 atoms, 10 k-points, bands at 5 k-points): 10 to 15 s each on 4 vCPUs (AMD EPYC).", "HSE06 single point with unfolded bands (120 atoms, 1 k-point, bands at 5 k-points): 98 min on 16 vCPUs (AMD EPYC).", "Together these used 28 vCPU-hours.", "Of these, the runs added for a random alloy's supercell (methods run: r²SCAN, a learned potential, HSE06, r²SCAN+SOC) used 28 vCPU-hours.", "A calculation may also rest on runs that weren't added for it.", "Its runs, timed or not, include those on its pure end members."]}}